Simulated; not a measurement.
{"fragment": "CH2CC", "formula": "C3H2", "face": "MnP-type RhSi(011)", "about": "Part of a network of reactions for the thermal atomic layer deposition of RhSi on itself. The slab was cut from the crystal at rev-vdW-DF2's lattice (a = 5.570, b = 3.107, c = 6.393 Å), and is 7.0 Å thick, with its lowest 50% of atoms held and Si outermost. In rev-vdW-DF2 it had the lowest surface energy of 38 endings of 9 low-index faces that aren't polar, each in its smallest cell, at chemical potentials midway between those of the film's equilibria with its two neighbouring solids. In rev-vdW-DF2's tests of this slab with Cl, CO and an adatom, a finer k-mesh than the energies' moved an energy of adsorption by up to 0.02 eV (1.2%), and more held layers by 0.05 eV (3.8%), where the percentages are of those energies' mean size. The film is taken to be this form of the crystal, though it may grow in another, or be amorphous.", "method": "Plane-wave PAW DFT. rev-vdW-DF2 made the structures and vibrations, from starts that learned potentials proposed, and r²SCAN+rVV10, optB88-vdW and RPBE are single points on those structures. optB88-vdW is close kin to rev-vdW-DF2, so their agreement shows little, and RPBE has no dispersion, so it binds large fragments too weakly. A star marks what is adsorbed. Each fragment is alone in its cell on a clean face, where a film that grows is crowded and rough. Energies are electronic, with no zero-point energy unless they say so. The slab is Rh48Si48, with its lowest 48 atoms held, in a cell of 1.58 nm² by 25 Å, with a dipole correction. Its k-mesh is 2×2 shifted for structures and 2×2 shifted for energies, which are extrapolated from a Gaussian smearing of 0.2 eV. Each energy had a search for lower electronic states. rev-vdW-DF2's also tested for a magnet, and the other methods have spin only where it found one. Free molecules and solids were relaxed in rev-vdW-DF2 too, in cells and meshes of their own, and each method has one cutoff for them and the slab. Atoms count as bonded within 1.22 times the sum of their covalent radii plus 0.1 Å, and hollows of different stacking aren't told apart. Wavenumbers are with the slab held still, so by the reduced mass the stretch of a bond to one of its atoms is too low, by up to about half where that atom is much the lighter.", "search": "The learned potential PET-MAD relaxed 112 starts, which were made by docking it at random sites. It then tried 64 changes to the lowest. Another learned potential relaxed 144 more starts. DFT relaxed 5 of the proposed structures.", "known_errors": ["Against 9 binding energies of H, O and small molecules on Ru, Rh and Ir, derived from measurements, the mean absolute error was 0.33 eV (29% of the mean size) in rev-vdW-DF2, 0.49 (43%) in r²SCAN+rVV10, 0.33 (29%) in optB88-vdW and 0.29 (25%) in RPBE. In rev-vdW-DF2, all of them were too strong. RPBE's error is mostly that of NH₃ and two alkanes, which it binds too weakly or not at all. In rev-vdW-DF2, 7 differences between them of over 0.2 eV (0.61 on average) were 25% off, and 100% had the right sign. So rev-vdW-DF2 missed our pass mark (0.2 eV and 25%, with differences under 50% off and 85% right in sign). Trends between faces are barely tested. No measured case had a halogen, a precursor or a large ligand, or was on Mo or a compound.", "A random 75 early fragments were searched again, about three times as hard and from another seed. In rev-vdW-DF2 that found a state over 0.1 eV lower (3% of a mean formation energy) in 6 of them, by at most 0.8 eV. The larger ones among them had had about 50 to 65 starts on PET-MAD, where later ones have 112."], "first_starts_that_became_something_else_on_PET-MAD": {"cyclo[CCCH2]*": 3}, "formation_energy_eV": {"reaction": "3 CH4(g) → CH2CC* + 5 H2(g)", "rev-vdW-DF2": 4.68, "r²SCAN+rVV10": 5.06, "optB88-vdW": 4.73, "RPBE": 5.65, "range": "0.97 eV, 19% of their mean size (0.38 eV without RPBE)", "signs": "agree"}, "in_rev-vdW-DF2": {"bonded": "C to 2 Rh and 1 Si; C to 1 Rh and 1 Si; C to 1 Rh", "bonds_to_the_slab_Å": {"C1–Si(s)": [1.8], "C1–Rh(s)": [2.08, 2.27], "C2–Si(s)": [1.88], "C2–Rh(s)": [2.18], "C3–Rh(s)": [2.37]}, "own_bonds_Å": {"C1–C2": 1.45, "C2–C3": 1.41, "C3–H4": 1.09, "C3–H5": 1.09}, "bader_charge_e": -1.66, "bader_charges_e": {"C1": -1.01, "C2": -0.67, "C3": -0.09, "H4": 0.06, "H5": 0.06}, "work_function_eV": {"clean": 4.84, "with_it": 4.7}, "d_band_centre_of_the_bonded_atoms_when_clean_eV": -2.06, "largest_move_of_a_slab_atom_Å": 0.44, "wavenumbers_cm-1": "172 207 295 463 537 568 612 697 854 997 1141 1303 1435 3031 3130", "poses_and_their_eV_above_it_on_the_structures_mesh": [["C to 2 Rh and 1 Si; C to 1 Rh and 1 Si; C to 1 Rh", 0.0], ["C to 1 Si (×2)", 0.03], ["C to 1 Si (×2)", 0.05], ["C to 2 Rh and 2 Si; C to 1 Si", 0.05], ["C to 2 Rh and 1 Si; C to 1 Rh and 1 Si; C to 1 Rh", 0.1]], "structure_Å": "C1 0.00 0.00 0.92; C2 -0.42 1.30 1.40; C3 -1.74 1.54 1.81; H4 -2.34 0.74 2.26; H5 -2.09 2.56 1.96; Rh(s) 1.11 0.05 -0.84; Rh(s) -1.49 0.98 -0.48; Si(s) -0.95 -1.39 0.30; Si(s) 0.61 2.32 0.20"}, "run_times": ["a search for a fragment's poses with the learned potential PET-MAD (101 atoms): 474 s on 16 vCPUs (AMD EPYC).", "relaxations with a learned potential, and not DFT (101 atoms): 16 s on one shared H100.", "rev-vdW-DF2 relaxation of a slab, 6 runs (96 to 101 atoms): 34 to 520 s each on 16 vCPUs (AMD EPYC, Intel Xeon).", "rev-vdW-DF2 single point on a slab, with a search for lower electronic states, 4 runs (96 to 101 atoms): 30 to 213 s each on 16 vCPUs (AMD EPYC).", "r²SCAN+rVV10 single point on a slab, with a search for lower electronic states, 2 runs (96 to 101 atoms): 138 to 145 s each on 16 vCPUs (AMD EPYC).", "optB88-vdW single point on a slab, with a search for lower electronic states, 2 runs (96 to 101 atoms): 26 to 38 s each on 16 vCPUs (AMD EPYC).", "RPBE single point on a slab, with a search for lower electronic states, 2 runs (96 to 101 atoms): 19 to 25 s each on 16 vCPUs (AMD EPYC).", "rev-vdW-DF2 force constants of an adsorbate by finite differences in the DFT code (101 atoms): 605 s on 16 vCPUs (AMD EPYC)."]}